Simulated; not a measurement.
{"formula": "Cu4AgZn2", "space_group": "Immm", "property": "orbital make-up of the electronic states", "method": {"name": "r²SCAN, with Löwdin's projections of the states", "program": "our DFT code", "known_error": "In our tests on 61 crystals, our DFT code and VASP agreed within 0.05 eV on a centre and 1 point on a share nine times in ten, but another choice of orbitals often changes a share by 10 to 60% of itself, and typically moves a centre by 0.1 eV, or by 0.3 for an early metal's d and 0.7 for a metal's p."}, "notes": ["Our DFT code projects the states on free atoms' orbitals, made orthogonal by Löwdin's method, and our own script averages over energy, so counts and shares are approximate.", "A shell's centre is the mean energy of the middle 80% of its filled states, over all its element's atoms, and its marks are the means around their 10% and 90% points. Its count includes its share of the bonds, so a formally empty shell has one too.", "In our tests against measurement (in arXiv:1505.05245 and arXiv:2007.11150), r²SCAN put the d states of Zn and Cd 1.6 to 3.2 eV too high.", "Energies are from the Fermi level, and states are counted down to −12 eV, or −17 for Zn 3d. A shell may have gaps between its marks, so its centre is a mean and needn't be a level. Weight in a distant band can pull a mark far out, and the centre too.", "Densities of states are of both spins, and are converged to about 5%, except beside narrow peaks and in dips. Those at the Fermi level are averaged over about 0.1 eV, so beside a steep edge they take in its tail."], "caution": "Some of these results are doubtful; see the notes after them.", "values": {"filled_shells": {"Cu 3d": {"electrons_per_atom": 9.8, "centre_eV": -3.06, "lower_mark_eV": -4.5, "upper_mark_eV": -1.9}, "Ag 4d": {"electrons_per_atom": 9.9, "centre_eV": -5.15, "lower_mark_eV": -6.5, "upper_mark_eV": -3.7}, "Zn 3d": {"electrons_per_atom": 10.0, "centre_eV": -7.6, "lower_mark_eV": -8.0, "upper_mark_eV": -7.0}}, "states_at_the_fermi_level_per_eV_per_atom": 0.28, "mean_states_per_eV_per_atom_in_ranges_from_the_fermi_level": {"−1.5 to 0 eV": 0.34, "−0.3 to 0 eV": 0.3, "0 to 0.3 eV": 0.28, "0 to 1.5 eV": 0.23}, "shares_at_the_fermi_level_percent": {"Cu 3d": 19, "Ag 4d": 2, "Zn 3d": 1, "the rest": 78}, "states_at_the_fermi_level_per_eV_per_atom_of_its_element": {"Cu 3d": 0.096, "Ag 4d": 0.038, "Zn 3d": 0.006}}, "structure": {"cell": {"a": 2.611, "b": 4.023, "c": 17.588}, "sites": [["Cu", "4i", 0, 0, 0.1474], ["Cu", "4j", 0.5, 0, 0.2717], ["Ag", "2a", 0, 0, 0], ["Zn", "4i", 0, 0, 0.4047]], "relaxed_in": "r²SCAN", "starting_structure": "a calculated one from the Alexandria database"}, "ground_state": {"method": "r²SCAN", "program": "our DFT code", "energy_above_hull_meV_per_atom": 76, "magnetic_order": "none"}, "notes_on_the_results": {"notes": ["Within 1.5 eV of the Fermi level the density of states, per eV and atom and averaged over about 0.1 eV, is highest (0.43) at the lower end of that range. Within 1.5 eV of the Fermi level it is lowest (0.19) at +1.40 eV.", "The rest of the states lies in shells that aren't named, such as most elements' outer s, or in no orbital, as between the atoms. At the Fermi level it is so large that the named shells are a poor description. Most metals' empty p shells aren't projected on, so their neighbours' counts and shares take in part of that weight."]}, "run_times": {"this_property": ["Our DFT code, r²SCAN single point with density of states (7 atoms, 14×14×14 k-mesh, 25×25×25 k-mesh for the density of states): 66 s on 16 vCPUs (AMD EPYC)."]}}